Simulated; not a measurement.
{"formula": "Li2MoO3(TeO3)", "space_group": "P2_1/c", "property": "the gap and the moments in HISS, a hybrid with two range separations", "method": {"name": "a middle-range hybrid, starting from the crystal as relaxed in r²SCAN", "program": "dft", "run_in": "HISS", "in_general": "HISS has exact exchange only at middle range (Lucero et al., 2012). Spin–orbit coupling and zero-point motion are left out. Allowing for those, in our tests it usually beat HSE06 in main-group semiconductors above 1.5 eV (tetrahedral ones mostly within 0.3), copper and silver halides, and wide-gap ionic crystals, though there it stays too narrow. Narrower gaps were too wide, and transition-metal oxides' by up to 3 eV. The DFT code gives the levels and the moments, and our own scripts find the band edges among them.", "caveats": ["The authors of HISS fitted its three parameters partly to the band gaps of a small set of solids, and this crystal may have been among them."]}, "notes": ["The DFT code calculated the crystal as relaxed in r²SCAN, with no atom moved, in HISS, which has exact exchange only at middle range, on PBE: at most 36%, where two electrons are 0.8 Å apart, and none where they meet or are far apart."], "values": {"band_gap_by_HISS_in_eV": 4.8, "excess_of_the_least_direct_gap_over_the_band_gap_by_HISS_in_eV": 0.1}, "structure": {"cell": {"a": 5.378, "b": 13.071, "c": 8.437, "beta": 124.49}, "sites": [["Li", "4e", 0.0335, 0.0685, 0.2348], ["Li", "4e", 0.2606, 0.1458, 0.0169], ["Mo", "4e", 0.4736, 0.0892, 0.7545], ["Te", "4e", 0.1845, 0.7081, 0.9351], ["O", "4e", 0.1661, 0.055, 0.7675], ["O", "4e", 0.1943, 0.691, 0.71], ["O", "4e", 0.2179, 0.2495, 0.6908], ["O", "4e", 0.3025, 0.0209, 0.1627], ["O", "4e", 0.3107, 0.091, 0.5078], ["O", "4e", 0.3329, 0.6553, 0.4652]], "relaxed_in": "r²SCAN", "starting_structure": "a measured one from the Crystallography Open Database"}, "notes_on_the_results": {"notes": ["Band gap (HISS): 4.80 eV, indirect, from Γ to a point near k = (0.07, 0.06, 0.43). The least direct gap is 4.91 eV, at Γ. r²SCAN's own gap is 3.36 eV, and its least direct gap is 3.46 eV. Here k is in the reciprocal axes of the conventional cell."]}, "run_times": {"this_calculation": ["HISS single point with band energies (40 atoms, 12 k-points, bands at 7 k-points): 4.6 min on 16 vCPUs (AMD EPYC)."]}}